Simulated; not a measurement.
{"formula": "Rb2NiCo2S4", "space_group": "Fmmm", "property": "refractive index and optical absorption", "method": {"name": "r²SCAN by independent particles, moved to HSE06's gap, without excitons, local fields, phonons or spin–orbit coupling", "program": "dft", "known_error": "We have no test on magnets, and in our tests on 54 other crystals with direct gaps over 1.2 eV, it missed the refractive index measured below the gap by 3% on average."}, "notes": ["HSE06 can open a false gap in a magnetic chalcogenide, pnictide or intermetallic compound of V, Cr, Fe, Co or Ni that is really a metal, or make a real gap far too wide: in one of our tests three times the measured one.", "The onsets share the error of HSE06's gap. In our tests on 44 magnetic insulators of 3d metals, HSE06 missed the measured gap, mostly an edge of absorption, by 0.7 eV on average, and was usually too wide.", "The remaining notes are on the crystal's structure and ground state.", "r²SCAN's large moments can open a gap in a chalcogenide or pnictide of Fe, Co or Ni that is really a metal, as FeSe is, though a real gap may also be over twice as wide.", "r²SCAN can choose the wrong magnetic order, or give one to a crystal that really has none."], "caution": "Some of these results are doubtful; see the notes after them.", "structure": {"cell": {"a": 5.77, "b": 9.896, "c": 14.026}, "sites": [["Rb", "8i", 0, 0, 0.3377], ["Ni", "4a", 0, 0, 0], ["Co", "8e", 0.25, 0.25, 0], ["S", "16m", 0, 0.1667, 0.1038]], "relaxed_in": "r²SCAN", "starting_structure": "a calculated one from the Open Quantum Materials Database"}, "values": {"refractive_index_at_long_wavelengths": 2.41, "electronic_permittivity": 5.79, "refractive_index_at_589_nm": 2.67, "refractive_index_at_589_nm_by_polarisation": {"along a": 2.86, "along b": 2.74, "along c": 2.38}, "birefringence_at_long_wavelengths": 0.292, "birefringence_at_589_nm": 0.477, "abbe_number": null, "onset_of_direct_absorption_at_1_per_μm_eV": 2.6, "onset_above_band_gap_eV": 0.27, "onset_of_direct_absorption_at_10_per_μm_eV": 2.65, "direct_absorption_at_589_nm_per_μm": 0, "efficiency_of_an_ideal_solar_cell_0.5_μm_thick_by_direct_absorption_percent": 11.0}, "ground_state": {"method": "r²SCAN", "program": "dft", "energy_above_hull_meV_per_atom": 38, "magnetic_order": "antiferromagnetic"}, "notes_on_the_results": {"notes": ["Every transition is moved up by 1.50 eV, which makes the least direct gap 2.32 eV, as in HSE06. That is also its band gap.", "The transition across r²SCAN's least direct gap is forbidden or nearly so: its Kane energy 2|p|²/m is under 0.01 eV. No transition at that point up to 3.0 eV higher has a mean Kane energy of 1 eV.", "Some polarisation reaches 1 per μm at 2.52 eV, and at 2.65 eV all of them do, a spread of 0.13 eV. By axis, it is first reached at 2.61 eV along a, 2.65 eV along b and 2.52 eV along c.", "Up to 9 eV, the mean ε₂, smoothed by 0.1 eV, has 7 peaks, of which the lowest in energy and the most prominent are 2.7 at 2.7 eV, 8.0 at 3.8 eV, 4.9 at 4.8 eV and 5.0 at 5.5 eV.", "The mean index rises by 0.4481 from 656 to 486 nm, for an Abbe number of 3.7, which doesn't count, since the crystal absorbs at or near those wavelengths.", "Sunlight (AM1.5G) offers 8.6 mA/cm² above the band gap of 2.32 eV, of which a film 500 nm thick on a mirror, with no reflection at its front, absorbs 5.9. With only the radiative loss of a perfect absorber with that gap, a film's efficiency would be 11.0%. That is as uncertain as the absorption near the edge.", "The shift exceeds the gap that it corrects, so the strength of the absorption near the edge is uncertain. Where that absorption is strong, the index is uncertain too, even at long wavelengths. In a magnet one shift for all transitions is crude, and those within an ion's own shell, which colour many such crystals, are missing."]}, "run_times": {"this_property": ["HSE06 single point with band energies (18 atoms, 36 k-points, bands at 6 k-points, spin-polarised): 2.8 min on 16 vCPUs (Intel Xeon).", "r²SCAN single point with independent-particle optics (18 atoms, 96 k-points, 24-point k-mesh for the optics, 199 bands, k·p interpolation between the k-points, spin-polarised): 58 s on 16 vCPUs (AMD EPYC).", "r²SCAN single point with independent-particle optics (18 atoms, 96 k-points, 1 k-point for the optics, 57 empty bands, spin-polarised): 81 s on 16 vCPUs (Intel Xeon).", "Together these used 82 vCPU-minutes."]}}